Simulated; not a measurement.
{"formula": "BaCu2SbAs", "space_group": "P4/nmm", "property": "electric field gradients and quadrupole couplings", "method": {"name": "r²SCAN", "program": "dft", "known_error": "In our tests on 74 crystals, 83 quadrupole couplings of various elements lay typically 10% from the measured ones, and within 25% four times in five, though small ones can be far off."}, "notes": ["Spin–orbit coupling is left out, which can move the gradients at and beside Sb. In our tests it moved some heavy elements' by next to nothing, and Bi's in Bi₂Se₃ by over half."], "caution": "Some of these results are doubtful; see the notes after them.", "values": {"sites": null}, "structure": {"origin_choice": 2, "cell": {"a": 4.579, "c": 10.418}, "sites": [["Ba", "2c", 0.25, 0.25, 0.2585], ["Cu", "2a", 0.75, 0.25, 0], ["Cu", "2c", 0.25, 0.25, 0.6035], ["Sb", "2c", 0.25, 0.25, 0.8681], ["As", "2b", 0.75, 0.25, 0.5]], "relaxed_in": "r²SCAN", "starting_structure": "a calculated one from the Open Quantum Materials Database"}, "ground_state": {"method": "r²SCAN", "program": "dft", "energy_above_hull_meV_per_atom": 10, "magnetic_order": "none"}, "notes_on_the_results": {"notes": ["The gradients are for atoms at rest. Vzz is the tensor's principal value of largest size, in 10²¹ V/m², and η its asymmetry. C_Q is the size of eQVzz/h, for ⁶³Cu, which has spin 3/2 and Q = −220 mb (Stone, IAEA, INDC(NDS)-0833, 2021). A site's number counts its element's sites in the structure's order. None is given as a value, since a gradient at Cu didn't settle.", "The gradient at Cu1 didn't settle, since its Vzz of about −0.07 changes by 0.05 on a coarser mesh of k-points.", "The gradient at Cu2 didn't settle, since its Vzz of about −0.53 changes by 0.15 on a coarser mesh of k-points.", "Vzz at other sites: Ba +0.64, Sb +5.23, As −18.8.", "At another element's site that isn't called unsure, a coarser mesh of k-points may change the gradient by up to a quarter, or by 0.04 × 10²¹ V/m² where it is small."]}, "run_times": {"this_property": ["r²SCAN single point with electric field gradients, 2 runs (10 atoms): 17 s (864 k-points) and 21 s (1,800 k-points) on 16 vCPUs (AMD EPYC)."]}}